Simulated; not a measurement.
{"formula": "CuPSe3", "space_group": "R-3", "property": "one free layer's structure and bands, and the energy to peel it off the crystal", "method": {"name": "r²SCAN+rVV10", "program": "dft", "known_error": "Layers with moments or a Hubbard U are all but untested against measurement, and in our tests of r²SCAN+rVV10 on others its exfoliation energies lay within the wide scatter of measurements for three crystals and 35% under the one measurement for a fourth, and of gapless layers only graphene has been compared, whose work function it put 0.3 eV too low."}, "notes": ["The layer's values leave out spin–orbit coupling.", "The free layer keeps the order of spins that it has within the crystal, and no other was tried.", "r²SCAN can give a metal moments that the real one lacks, so the layer's may be false, and so may the bands that it has with them.", "The crystal's spins or orbitals distort it. The bulk structure given here averages that out, but the layer keeps it, and its strain and contacts are counted from the distorted crystal.", "The shortest contact between the crystal's layers is Se–Se.", "The layer was relaxed with about 14 Å of vacuum between its images, keeping its symmetry, and wasn't tested for distortions or unstable vibrations. Its cell is converged to about 0.3% by its stress, with any steps made between relaxations in fixed cells.", "The space group and the ground state are the bulk crystal's, as are the sizes of the errors in the later notes, though their warnings about the method hold for the layer too."], "caution": "Some of these results are doubtful; see the notes after them.", "values": {"exfoliation_energy_meV_per_Å2": 18.4, "exfoliation_energy_meV_per_atom": 60, "exfoliation_energy_from_a_better_stacking_meV_per_Å2": 18.6, "layer_band_gap_eV": 0.0, "layer_states_at_fermi_level_per_eV_per_atom": 0.41, "layer_work_function_eV": 5.51, "layer_magnetic_order": "antiferromagnetic", "layer_thickness_between_outermost_nuclei_Å": 3.27, "layer_strain_when_freed_percent": {"least": -0.6, "greatest": 0.5}, "layer_spacing_in_the_crystal_Å": 6.59, "shortest_contact_between_layers_Å": 3.89}, "structure": {"free_layer": {"layer_group_in_its_standard_setting": "p-31m", "cell": {"a": 6.173, "b": 10.652, "gamma": 90.0}, "columns": ["element", "x", "y", "height_Å", "moment_within_its_sphere_μB"], "atoms": [["Cu", 0.0, 0.3333, 0.0, -0.26], ["Cu", 0.0, 0.6673, 0.0, -0.26], ["Cu", 0.5, 0.1673, 0.0, 0.26], ["Cu", 0.5, 0.8333, 0.0, 0.26], ["P", 0.0012, 0.0003, -1.107, 0.0], ["P", 0.5012, 0.5003, -1.107, 0.0], ["P", 0.4988, 0.5003, 1.107, 0.0], ["P", 0.9988, 0.0003, 1.107, 0.0], ["Se", 0.3297, 0.3275, -1.637, -0.01], ["Se", 0.3297, 0.6731, -1.637, -0.01], ["Se", 0.8297, 0.1731, -1.637, 0.01], ["Se", 0.8297, 0.8275, -1.637, 0.01], ["Se", 0.3465, 0.0003, -1.617, 0.08], ["Se", 0.8465, 0.5003, -1.617, -0.08], ["Se", 0.1535, 0.5003, 1.617, -0.08], ["Se", 0.6535, 0.0003, 1.617, 0.08], ["Se", 0.1703, 0.1731, 1.637, 0.01], ["Se", 0.1703, 0.8275, 1.637, 0.01], ["Se", 0.6703, 0.3275, 1.637, -0.01], ["Se", 0.6703, 0.6731, 1.637, -0.01]], "relaxed_in": "r²SCAN+rVV10"}, "bulk_crystal": {"cell": {"a": 6.165, "c": 19.778}, "sites": [["Cu", "6c", 0, 0, 0.1668], ["P", "6c", 0, 0, 0.4439], ["Se", "18f", 0.0005, 0.3459, 0.5823]], "relaxed_in": "r²SCAN+rVV10", "starting_structure": "a calculated one from the Open Quantum Materials Database"}}, "ground_state": {"method": "r²SCAN+rVV10", "program": "dft", "energy_above_hull_meV_per_atom": 5, "magnetic_order": "antiferromagnetic", "kind_of_order_is_decided_in_this_method": false}, "notes_on_the_results": {"notes": ["By an estimate from runs of rigid layers, the crystal would gain 0.2 meV/Å² by sliding its layers to another stacking.", "The cell given is the layer's magnetic one, with 2 times the area of its chemical cell.", "The remaining notes are on the crystal's structure and ground state.", "The magnetic order is undecided, since the lowest states are too close to rank with confidence. DFT often gives a metal weak moments that the real one lacks, so this one's may not be real.", "In its magnetic order, a distortion strains the crystal by up to 0.6% and shifts atoms by up to 0.02 Å, which is averaged out in the structure that is given."]}, "run_times": {"this_property": ["r²SCAN+rVV10 single point, 10 runs (20 atoms, spin-polarised): from 47 s (54 k-points, cell with vacuum) to 8.1 min (540 k-points) on 16 vCPUs (Intel Xeon), summing to 37 min.", "r²SCAN+rVV10 relaxation in a fixed cell, 4 runs (20 atoms, 54 k-points, spin-polarised, cell with vacuum): from 63 s (4 steps) to 80 s (6 steps) on 16 vCPUs (Intel Xeon), summing to 4.7 min.", "r²SCAN+rVV10 single point with band energies (20 atoms, 54 k-points, bands at 85 k-points, spin-polarised, cell with vacuum): 84 s on 16 vCPUs (AMD EPYC).", "Together these used 11 vCPU-hours."]}}